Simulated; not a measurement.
{"formula": "LaRh2GeN", "space_group": "Cmcm", "property": "plasma frequency and Fermi velocity", "method": {"name": "r²SCAN", "program": "The DFT code and BoltzTraP2 26.3.1", "known_error": "In our tests on 28 metals, its plasma frequencies missed the measured ones by 13% in the median and were mostly too high, most of all in the magnets Fe and FeSn, at 1.7 and 2.6 times the measured."}, "notes": ["BoltzTraP2 interpolated the bands from 561 irreducible k-points. The sums over the Fermi surface are at 300 K, without spin–orbit coupling. The plasma frequency is Drude's, unscreened. All electrons are taken to have one mean free path λ, which isn't calculated. Correlations that make electrons heavier are left out."], "structure": {"cell": {"a": 3.73, "b": 12.014, "c": 7.248}, "sites": [["La", "4c", 0, 0.4633, 0.25], ["Rh", "8f", 0, 0.1648, 0.0479], ["Ge", "4c", 0, 0.7314, 0.25], ["N", "4a", 0, 0, 0]], "relaxed_in": "r²SCAN", "starting_structure": "a calculated one from the Alexandria database"}, "values": {"plasma_frequency_eV": 3.07, "rms_fermi_velocity_1e5_m_per_s": 2.94, "resistivity_times_mean_free_path_1e-16_ohm_m2": 16.9, "lowest_plasma_frequency_eV": 2.81, "highest_plasma_frequency_eV": 3.28, "resistivity_times_mean_free_path_along_best_axis_1e-16_ohm_m2": 14.6, "resistivity_times_mean_free_path_along_worst_axis_1e-16_ohm_m2": 19.2}, "ground_state": {"method": "r²SCAN", "program": "dft", "energy_above_hull_meV_per_atom": 74, "magnetic_order": "none"}, "notes_on_the_results": {"notes": ["The plasma frequency is 3.28 eV along c, 3.10 along a and 2.81 along b, with a root mean square of 3.07. On their own k-mesh, these sums have 0.68 states per eV and atom at the Fermi level.", "The resistivity times λ is 14.6 × 10⁻¹⁶ Ω m² along c, 17.7 along a and 19.2 along b, with a harmonic mean of 16.9."]}, "run_times": {"this_property": ["r²SCAN single point with band energies, 5 runs (10 atoms, 288 k-points): from 11 s (bands at 102 k-points) to 20 s (bands at 320 k-points) on 16 vCPUs (AMD EPYC), summing to 71 s.", "BoltzTraP2, band interpolation and Boltzmann transport, 3 runs (10 atoms): from 3 s (6 bands, 102 irreducible k-points) to 5 s (6 bands, 561 irreducible k-points) on 4 vCPUs (AMD EPYC), summing to 11 s.", "Together these used 20 vCPU-minutes."]}}